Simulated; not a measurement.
{"formula": "Mo3RuB3", "space_group": "Cmcm", "property": "Bader charges", "method": {"name": "r²SCAN, with Bader's analysis of the density", "program": "our DFT code", "known_error": "In our tests on over 100 crystals, our DFT code's and VASP's mean charges of an element differed by 0.01 e in the median, and by about 0.3 e at most, in perchlorates, where our DFT code's match a calculation with all the electrons."}, "notes": ["Sites are numbered by element in the order of the structure's list, and are given only where an element's atoms differ by 0.05 e or more.", "A Bader charge is not an oxidation state: in a salt it's usually smaller, and in an alloy it also counts how the atoms share the space.", "Our own script averages the atoms' charges, and gives any maximum of the density on a bond between two like atoms of a non-metal or metalloid to those atoms.", "Electrons between the atoms, as in an electride, count as an atom's unless the density has a maximum there."], "caution": "The crystal's structure or ground state is in some doubt; see the notes after the results.", "structure": {"cell": {"a": 3.121, "b": 8.717, "c": 11.223}, "sites": [["Mo", "4c", 0, -0.0009, 0.25], ["Mo", "8f", 0, 0.2867, 0.6139], ["Ru", "4a", 0, 0, 0], ["B", "4c", 0, 0.2909, 0.25], ["B", "8f", 0, 0.4057, 0.1137]], "relaxed_in": "r²SCAN", "starting_structure": "a calculated one, made by putting other elements into a structure from the Materials Project or the Crystallography Open Database and relaxing it with the learned potential PET-OMat"}, "values": {"mean_charges_e": {"Mo": 0.81, "Ru": -0.45, "B": -0.66}, "charges_of_unlike_sites_e": {"B1": -0.73, "B2": -0.62}, "mean_basin_volumes_Å3": {"Mo": 12.7, "Ru": 14.2, "B": 8.0}}, "ground_state": {"method": "r²SCAN", "program": "our DFT code", "energy_above_hull_meV_per_atom": 46, "magnetic_order": "antiferromagnetic", "kind_of_order_is_decided_in_this_method": false}, "notes_on_the_results": {"notes": ["The remaining notes are on the crystal's structure and ground state.", "The magnetic order is undecided, since the lowest states are too close to rank with confidence. DFT often gives a metal weak moments that the real one lacks, so this one's may not be real."]}, "run_times": {"this_property": ["Our DFT code, r²SCAN single point with Bader charges (28 atoms, 288 k-points, spin-polarised): 1.8 min on 16 vCPUs (AMD EPYC)."]}}